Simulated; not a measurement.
{"formula": "Th3Sb4", "space_group": "I-43d", "property": "lattice thermal conductivity", "of": {"temperature_K": 300}, "method": {"name": "the phonons' Boltzmann equation with three-phonon, four-phonon and isotope scattering, and wave-like tunnelling between branches, on forces from r²SCAN+rVV10", "program": "The DFT code, phono3py 4.13 and FourPhonon 1.3, with our own scripts for the force constants", "known_error": "In our test of r²SCAN near 300 K on 44 crystals that are bonded in three dimensions, it lay typically 13% above single crystals' measured values and 50% above polycrystals', and one in ten was off by a factor of 2."}, "notes": ["The conductivity is a mean over directions, for the perfect lattice as it is at 0 K, whether or not that survives to this temperature.", "The force constants were fitted to the forces in 56 randomly displaced supercells, without the long-range forces of Born charges, for which the crystal's gap in r²SCAN+rVV10 is too narrow.", "The strongest bonds set the cubic forces' share, which says little of a loosely held atom.", "The carriers' medians are weighted by the heat that each mode carries, and that of the free path needn't be the product of the other two. These medians follow whichever modes still carry the heat, so more scattering can raise them.", "Branches are counted from the lowest at each wavevector.", "The phonons' mesh has 729 wavevectors, and a listed mode's share of the heat is that of all its equivalent wavevectors together. The modes nearest Γ also stand for the longer waves that the mesh misses, so their shares, and those of the lowest frequencies, depend on the mesh.", "Tunnelling between branches is in the conductivity, and is left out of the shares of the heat and of the medians.", "Wavevectors q are in the reciprocal axes of the conventional cell.", "The vibrations are calculated without spin–orbit coupling, which can shift them with such heavy atoms.", "The remaining notes are on the crystal's structure and ground state.", "The ground state's two gaps alone don't show whether spin–orbit coupling has inverted the bands.", "With spin–orbit coupling a gap in r²SCAN+rVV10 is usually too narrow, unless the bands are inverted, so it needn't be nearer the real one than the gap without."], "caution": "The crystal's structure or ground state is in some doubt; see the notes after the results.", "values": {"conductivity_W_per_m_K": 3.2, "isotopically_pure_conductivity_W_per_m_K": 3.2, "conductivity_in_100_nm_grains_W_per_m_K": 2.2, "frequency_below_which_heat_is_carried_in_100_nm_grains_cm-1": {"50%": 51, "90%": 94}, "percent_of_heat_by_the_lowest_three_branches_in_100_nm_grains": 59, "lattice_thermal_diffusivity_mm2_per_s": 2.3, "isochoric_heat_capacity_MJ_per_m3_K": 1.35, "heat_carriers": {"median_free_path_nm": 33, "median_speed_km_per_s": 1.8, "median_lifetime_ps": 18, "percent_of_heat_capacity_that_carries_half_the_heat": 2.1}, "frequency_below_which_heat_is_carried_cm-1": {"50%": 45, "90%": 89}, "percent_of_heat_by_frequency_cm-1": {"0 to 20": 8, "20 to 30": 12, "30 to 40": 22, "40 to 50": 17, "50 to 60": 13, "60 to 70": 7, "70 to 80": 5, "80 to 90": 7, "90 to 100": 4, "over 100": 5}, "percent_of_heat_by_branch": {"1": 21, "2": 18, "3": 29, "4": 2, "5": 2, "6": 1, "7 to 42": 26}, "modes_that_carry_the_most_heat": [{"branch": 3, "at": "q = (2/9, 1/9, 1/9)", "equivalent_wavevectors": 24, "frequency_cm-1": 37, "speed_km_per_s": 3.7, "lifetime_ps": 38, "percent_of_heat": 7.6}, {"branch": 3, "at": "q = (1/9, 1/9, 0)", "equivalent_wavevectors": 12, "frequency_cm-1": 22, "speed_km_per_s": 3.8, "lifetime_ps": 42, "percent_of_heat": 6.0}, {"branch": 3, "at": "q = (1/3, 2/9, 1/9)", "equivalent_wavevectors": 48, "frequency_cm-1": 55, "speed_km_per_s": 3.2, "lifetime_ps": 17, "percent_of_heat": 4.4}, {"branch": 1, "at": "q = (1/9, 1/9, 0)", "equivalent_wavevectors": 12, "frequency_cm-1": 12, "speed_km_per_s": 2.1, "lifetime_ps": 91, "percent_of_heat": 3.9}, {"branch": 3, "at": "q = (1/3, 1/9, 0)", "equivalent_wavevectors": 24, "frequency_cm-1": 48, "speed_km_per_s": 3.5, "lifetime_ps": 20, "percent_of_heat": 3.2}, {"branch": 3, "at": "q = (2/9, 2/9, 0)", "equivalent_wavevectors": 12, "frequency_cm-1": 42, "speed_km_per_s": 3.6, "lifetime_ps": 28, "percent_of_heat": 2.4}, {"branch": 2, "at": "q = (1/9, 1/9, 0)", "equivalent_wavevectors": 12, "frequency_cm-1": 13, "speed_km_per_s": 2.3, "lifetime_ps": 41, "percent_of_heat": 2.2}, {"branch": 1, "at": "q = (4/9, 1/3, 1/9)", "equivalent_wavevectors": 48, "frequency_cm-1": 40, "speed_km_per_s": 1.7, "lifetime_ps": 24, "percent_of_heat": 1.6}], "heat_capacity_weighted_anharmonic_linewidth_percent_of_frequency": 0.61, "cubic_forces_at_classical_thermal_displacements_percent_of_harmonic": 15, "four_phonon_percent_of_heat_carrying_phonons_scattering": 5, "tunnelling_percent_of_conductivity": 6}, "measured": ["Measured: thermal conductivity 7.48 W/(m K)."], "structure": {"cell": {"a": 9.423}, "sites": [["Th", "12a", 0.375, 0, 0.25], ["Sb", "16c", 0.0794, 0.0794, 0.0794]], "relaxed_in": "r²SCAN+rVV10", "starting_structure": "a measured one from the Crystallography Open Database"}, "ground_state": {"method": "r²SCAN+rVV10", "program": "dft", "energy_above_hull_meV_per_atom": 0, "magnetic_order": "none"}, "notes_on_the_results": {"notes": ["The conductivity would be 5% higher without four-phonon scattering, and unchanged in the relaxation-time approximation.", "Our own correction for the longest sound waves, which phono3py's mesh samples poorly, gives 7% of the conductivity.", "The grains' walls are taken to scatter every phonon. The conductivity in grains includes 0.20 W/(m K) of tunnelling, which was calculated again with the walls' scattering added to the modes' widths.", "Tunnelling isn't calculated again for the mean values without four-phonon scattering and with one isotope of each element, but is held at 0.20 W/(m K).", "By the fitted force constants, the lowest optical mode at Γ is 71 cm⁻¹, with 60% of its kinetic energy on Th and 40% on Sb; and the lowest mode of the waves that double the cell, at N, is 48 cm⁻¹, moving the atoms mostly across the wavevector, with 63% of its kinetic energy on Th and 37% on Sb. A mode can be low because its atoms are heavy, so these shares needn't show which atom is held most loosely.", "A separate calculation of its harmonic spectrum, by frozen waves, found no imaginary mode at its own wavevectors.", "The remaining notes are on the crystal's structure and ground state.", "In r²SCAN+rVV10, a gap as narrow as this crystal's is often half the real one, or less."]}, "run_times": {"this_property": ["Drawing of randomly displaced supercells: 1 s on 4 vCPUs (AMD EPYC).", "r²SCAN+rVV10 single point, 60 runs: from 20 s (42 atoms, 18 k-points) to 4.0 min (70 atoms, 36 k-points) on 16 vCPUs (AMD EPYC), summing to 63 min.", "phono3py and FourPhonon, phonon Boltzmann transport with three-phonon scattering and randomly sampled four-phonon processes, after a fit of force constants to given forces (14 atoms, 729 three-phonon q-points): 2.3 min on 16 vCPUs (AMD EPYC).", "Together these used 17 vCPU-hours."]}}